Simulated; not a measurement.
{"formula": "MnPt5", "space_group": "C2/m", "property": "magnetic ground state among collinear orders", "method": {"name": "r²SCAN", "program": "dft", "known_error": "On metals of V to Ni other than oxides and halides in our tests, it told rightly whether a magnet has a net moment or is an antiferromagnet in 82 of 96, made strong magnets' net moments 14% too large on average, and gave moments to 13 of 22 that have no magnetic order. Its competing phases and elements may have used any of our builds. Put on one zero, their energies agreed within 0.13 meV per atom in nine of ten, but about one magnetic run in fifty ended in another state."}, "notes": ["The moments are spins alone, and a site's is that within a sphere whose radius is about 0.4 of its atom's shortest bond.", "The values with spin–orbit coupling rest on a further run, with no atom moved and the spins started along c. All the others leave it out.", "Plain r²SCAN's moments in the antiferromagnetic metals that we tested were about right where the measured ones are large, but 1 to 2 μB too high where those are about 2 μB or less. Plain r²SCAN also gives moments, small or large, to many metals that have no magnetic order."], "caution": "Some of these results are doubtful; see the notes after them.", "structure": {"cell": {"a": 12.165, "b": 2.778, "c": 5.522, "beta": 103.48}, "sites": [["Mn", "2a", 0, 0, 0], ["Pt", "2c", 0, 0, 0.5], ["Pt", "4i", 0.3336, 0, 0.1668], ["Pt", "4i", 0.3398, 0, 0.6731]], "relaxed_in": "r²SCAN", "starting_structure": "a calculated one from the Alexandria database"}, "values": {"magnetic_order": "antiferromagnetic", "kind_of_order_is_decided_in_this_method": true, "net_moment_μB_per_formula_unit": 0.0, "site_moments_μB": {"Mn": [4.08, -4.08]}, "with_spin_orbit": {"sizes_of_spin_moments_μB": {"Mn": 4.06}}, "without_it_on_the_same_k_points": {"sizes_of_spin_moments_μB": {"Mn": 4.08}}, "list_of_orders": [{"order": "the ground state's order (spins opposed in all of the Mn–Mn pairs at 2.80 Å, all at 5.53 Å and 1/4 at 6.20 Å)", "energy_meV_per_magnetic_atom": -51}, {"order": "spins opposed in all of the Mn–Mn pairs at 2.80 Å, none at 5.53 Å and 3/4 at 6.20 Å", "energy_meV_per_magnetic_atom": -39}, {"order": "spins opposed in half of the Mn–Mn pairs at 2.80 Å, all at 5.53 Å and 5/8 at 6.20 Å", "energy_meV_per_magnetic_atom": -25}, {"order": "spins opposed in half of the Mn–Mn pairs at 2.80 Å, none at 5.53 Å and 3/8 at 6.20 Å", "energy_meV_per_magnetic_atom": -19.5}, {"order": "parallel spins", "energy_meV_per_magnetic_atom": 0}]}, "ground_state": {"method": "r²SCAN", "program": "dft", "energy_above_hull_meV_per_atom": 41}, "notes_on_the_results": {"notes": ["By their coarse meshes of k-points, the list's energies can be several meV off.", "The crystal lies 41 meV per atom above another structure of this formula, one from Alexandria in space group Cmmm.", "Spins are opposed in all of the Mn–Mn pairs at 2.78 Å. The spins form alternating (1 1 −1) layers, 2.5 Å apart.", "This is the lowest state found from eight collinear starts. The list's distances and energies, per Mn, are from rougher runs with fewer k-points, on the structure relaxed from parallel spins. With the two compared states relaxed and with the full k-points, this state lies 68 meV per Mn below parallel spins. The list leaves out further states, from −3.4 up."]}}